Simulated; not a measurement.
{"formula": "In2ZrF6", "space_group": "P-3m1", "property": "band gap under pressure", "method": {"name": "r²SCAN, from cells of slightly less and more volume with the shape and atoms relaxed, at 0 K", "program": "dft", "known_error": "In our tests of r²SCAN on nine mostly stiff crystals without moments, the gap's dE/d ln V was on average 1.0 eV from the measured one and its dE/dP 7 meV per GPa, though a soft crystal's error per GPa can be many times that."}, "notes": ["The remaining notes are on the crystal's structure and ground state.", "The gap of a halide in r²SCAN is typically 25 to 35% too narrow, by our tests."], "caution": "Some of these results are doubtful; see the notes after them.", "structure": {"cell": {"a": 5.794, "c": 6.579}, "sites": [["In", "2d", "1/3", "2/3", 0.5861], ["Zr", "1a", 0, 0, 0], ["F", "6i", 0.1629, 0.8371, 0.8209]], "relaxed_in": "r²SCAN", "starting_structure": "a calculated one from the Open Quantum Materials Database"}, "values": {"gap_slope_with_pressure_meV_per_GPa": null, "gap_slope_with_log_volume_eV": null, "least_direct_gap_slope_with_log_volume_eV": null, "hydrostatic_bulk_modulus_GPa": null}, "ground_state": {"method": "r²SCAN", "program": "dft", "energy_above_hull_meV_per_atom": 31, "band_gap_eV": 1.33, "magnetic_order": "none"}, "notes_on_the_results": {"notes": ["With 2% less and more volume (steps of 0.02 in ln V), and the shape and atoms relaxed, the pressure changes by +0.25 and −0.22 GPa, which is a bulk modulus of 11.8 GPa. Each 1% of volume changes a by 0.19% and c by 0.62%. Since layers, chains and molecules are too easily squeezed without dispersion forces, that modulus can't be trusted, and nor can a slope per GPa, so neither counts as a result.", "The r²SCAN gap changes by −84 meV when squeezed and by +100 meV when stretched. Those make no single slope. The squeezed side alone gives a dE/d ln V of 4.18 eV and the stretched side 5.01, and neither counts as a result.", "The least direct gap changes by −82 meV when squeezed and by +97 meV when stretched. Those make no single slope. The squeezed side alone gives a dE/d ln V of 4.08 eV and the stretched side 4.85, and neither counts as a result.", "The remaining notes are on the crystal's structure and ground state.", "The crystal's relaxation moved far from the starting structure."]}, "run_times": {"this_property": ["r²SCAN relaxation in a fixed cell, 7 runs (9 atoms, 288 k-points): from 5 s (1 step) to 15 s (5 steps) on 16 vCPUs (Intel Xeon), summing to 66 s.", "r²SCAN single point with band energies, 3 runs (9 atoms, 4×4×4 k-mesh, bands at 52 k-points): 15 to 16 s each on 4 vCPUs (Intel Xeon), summing to 47 s.", "Together these used 21 vCPU-minutes."]}}